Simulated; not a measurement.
{"formula": "RbCr5O8", "space_group": "C2/m", "property": "effective masses", "method": {"name": "r²SCAN+U without spin–orbit coupling or phonons, as the bare bands' conductivity masses, averaged over each edge's carriers at 300 K", "program": "The DFT code and BoltzTraP2 26.3.1"}, "notes": ["A carrier's mass is the harmonic mean over directions.", "The distance to the next band is the least at one k-point, among the states within 0.1 eV of the edge.", "The moments are held in their order, which a real crystal may have lost at 300 K. Another order, even of nearly the same energy, can halve or double a heavy mass.", "Values are capped at 50 mₑ. A heavier mass is only rough, and the interpolation's noise can make it far too light.", "These masses can depend strongly on the U, and with the same U two codes differed by a quarter in one of our tests. Real carriers in such a crystal may hop as small polarons, which are left out.", "The remaining notes are on the crystal's structure and ground state.", "In our tests on oxides, the gap in r²SCAN with a U missed measured ones by 0.5 eV on average, and was about as often too wide as too narrow.", "r²SCAN+U can choose the wrong magnetic order, or give one to a crystal that really has none."], "caution": "Some of these results are doubtful; see the notes after them.", "structure": {"cell": {"a": 14.899, "b": 2.977, "c": 7.431, "beta": 106.01}, "sites": [["Rb", "2a", 0, 0, 0], ["Cr", "2d", 0, 0.5, 0.5], ["Cr", "4i", 0.1595, 0, 0.4655], ["Cr", "4i", 0.2044, 0, 0.8324], ["O", "4i", 0.0789, 0, 0.6353], ["O", "4i", 0.2656, 0, 0.3493], ["O", "4i", 0.324, 0, 0.0258], ["O", "4i", 0.4127, 0, 0.6626]], "relaxed_in": "r²SCAN+U (U = 1 eV on Cr)", "starting_structure": "a calculated one from the Open Quantum Materials Database"}, "values": {"electron_mass_mₑ": 7.6, "electron_masses_by_direction_mₑ": {"along b": 4.3, "at 7° from c": 9.2, "at 7° from the normal to the bc plane": 20}, "electron_density_of_states_mass_mₑ": 9.6, "effective_density_of_conduction_states_at_300_K_per_cm3": 7.5e+20, "distance_to_the_next_conduction_band_of_its_spin_eV": 0.01, "hole_mass_mₑ": 5.4, "hole_masses_by_direction_mₑ": {"along b": 3.1, "at 24° from [101]": 4.3, "at 14° from [10−1]": "over 50"}, "hole_density_of_states_mass_mₑ": 5.2, "effective_density_of_valence_states_at_300_K_per_cm3": 2.9e+20, "distance_to_the_next_valence_band_of_its_spin_eV": 0.09}, "ground_state": {"method": "r²SCAN+U", "program": "dft", "energy_above_hull_meV_per_atom": 11, "magnetic_order": "antiferromagnetic"}, "notes_on_the_results": {"notes": ["Holes: 3.14 mₑ along b, 4.26 at 24° from [101] and over 1500 at 14° from [10−1], with a harmonic mean of 5.42. Their density-of-states mass, with all bands and valleys, is 5.16 mₑ. At the edge's own wavevector, the next band of its spin lies 0.23 eV lower. Among the states within 0.1 eV of the edge, that vertical distance falls to about 0.09 eV.", "The magnetic cell is twice as large as the crystal's primitive cell. That folds the bands, so the next band can be the same one, brought from another wavevector."], "on_the_method": {"known_error": "We have no test on magnets or on bands as narrow as its electrons' and holes', whose masses depend strongly on the functional and the U, and whose real carriers often hop as small polarons."}}, "run_times": {"this_property": ["r²SCAN+U single point with band energies, 6 runs (28 atoms, 196 k-points, spin-polarised): from 18 s (bands at 48 k-points) to 3.3 min (bands at 296 k-points) on 16 vCPUs, summing to 8.0 min.", "BoltzTraP2, band interpolation and Boltzmann transport (28 atoms, 20 bands, 360 irreducible k-points): 7 s on 4 vCPUs (Intel Xeon).", "Together these used 2.1 vCPU-hours."]}}